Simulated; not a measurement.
{"formula": "Na2AgCrCl6", "space_group": "P2_1/c", "property": "relaxed structure and formation energy", "method": {"name": "r²SCAN+U (U = 1 eV on Cr)", "program": "dft", "known_error": "On oxides and halides with a U in our tests, it missed measured formation enthalpies by 0.03 eV per atom and volumes by 1% on average. Its competing phases and elements may have used any of our builds. Put on one zero, their energies agreed within 0.13 meV per atom in nine of ten, but about one magnetic run in fifty ended in another state."}, "notes": ["A learned potential took the relaxation's first steps, and DFT finished it. No distortion of lower symmetry was looked for, except any that an order of spins or orbitals brings, so the crystal may be unstable against one.", "The hull is built from a list of measured and predicted phases of these elements, in the same method. Most of those were relaxed by a learned potential and then loosely by DFT, which in a few left the potential's cell as it was.", "The energies of the metals with a U, and of O₂, F₂ and Cl₂, each have a shift that is fitted to measured formation enthalpies.", "A label such as Cl1 counts that element's sites, in the structure's order.", "The formation energy is relative to bcc Na, fcc Ag, Cr's fitted energy and Cl₂'s fitted energy.", "Our list of phases has no other structure of this formula, so none was compared.", "In our tests on five chlorides and bromides, the gap in r²SCAN with a U was up to 1.5 eV too narrow.", "r²SCAN+U can choose the wrong magnetic order, or give one to a crystal that really has none."], "caution": "Some of these results are doubtful; see the notes after them.", "values": {"formation_energy_eV_per_atom": -1.519, "energy_above_hull_meV_per_atom": 9, "band_gap_eV": 1.98, "gap_is_direct": false, "least_direct_gap_eV": 2.05, "density_g_per_cm3": 3.17, "volume_Å3_per_atom": 21.94, "magnetic_order": "ferromagnetic", "kind_of_order_is_decided_in_this_method": false, "net_moment_μB_per_formula_unit": 3.0, "dimensions_of_bonding": 3, "is_polar": false, "nearest_neighbours_Å": {"Cr–Cl": 2.37, "Ag–Cl": 2.7, "Na–Cl": 2.8}, "neighbours": {"Na": "8 Cl (6 at 2.80 to 3.00 and 2 at 3.40 to 3.44 Å) [1 more Cl at 4.01 Å]", "Ag": "6 Cl (2 at 2.70, 2 at 2.72 and 2 at 2.76 Å) [AgCl₆ octahedron]", "Cr": "6 Cl (2 at 2.37 and 4 at 2.38 Å) [CrCl₆ octahedron]", "Cl1": "1 Cr at 2.37 Å, 1 Ag at 2.70 Å and 3 Na (1 at 2.81, 1 at 2.99 and 1 at 3.40 Å)", "Cl2": "1 Cr at 2.38 Å, 1 Ag at 2.72 Å and 3 Na (1 at 2.87, 1 at 3.00 and 1 at 3.44 Å)", "Cl3": "1 Cr at 2.38 Å, 1 Ag at 2.76 Å and 2 Na at 2.80 Å"}, "shortest_distances_of_other_pairs_Å": {"Na–Ag": 3.73, "Na–Cr": 3.76}, "lowest_mixture_of_other_formulas": [{"formula": "CrCl3", "space_group": "R-3", "share_of_atoms": 0.4, "formation_energy_eV_per_atom": -1.42, "structure_is_from": "the Materials Project"}, {"formula": "NaCl", "space_group": "Fm-3m", "share_of_atoms": 0.4, "formation_energy_eV_per_atom": -2.086, "structure_is_from": "the Materials Project"}, {"formula": "AgCl", "space_group": "Fm-3m", "share_of_atoms": 0.2, "formation_energy_eV_per_atom": -0.63, "structure_is_from": "the Materials Project"}], "energy_above_that_mixture_meV_per_atom": 9}, "structure": {"cell": {"a": 6.539, "b": 6.98, "c": 11.575, "beta": 123.84}, "sites": [["Na", "4e", 0.2141, 0.0898, 0.7479], ["Ag", "2a", 0, 0, 0], ["Cr", "2d", 0.5, 0, 0.5], ["Cl", "4e", 0.1426, 0.1747, 0.4383], ["Cl", "4e", 0.2706, 0.7101, 0.4337], ["Cl", "4e", 0.4002, 0.041, 0.2703]], "relaxed_in": "r²SCAN+U (U = 1 eV on Cr)", "before_relaxation": {"source": "a calculated one from the Alexandria database", "space_group": "P2_1/c", "cell": {"a": 6.631, "b": 7.002, "c": 11.771, "beta": 124.18}, "sites": [["Na", "4e", 0.2175, 0.0864, 0.7489], ["Ag", "2a", 0, 0, 0], ["Cr", "2d", 0.5, 0, 0.5], ["Cl", "4e", 0.1468, 0.1768, 0.4375], ["Cl", "4e", 0.2691, 0.7125, 0.4346], ["Cl", "4e", 0.4, 0.0388, 0.273]]}}, "notes_on_the_results": {"notes": ["The lowest orders that were compared lie within 1 meV per magnetic atom of each other, so in this method the crystal would order only below about 10 K, if at all, unless other pairs of spins couple more strongly.", "Through its 8 Cl, Na shares faces with 1 Ag and 1 Cr, edges with 4 Na, 2 Ag and 2 Cr, and corners with 6 Na, 1 Ag and 1 Cr. Through its 6 Cl, Ag shares faces with 2 Na, edges with 4 Na, and corners with 2 Na and 6 Cr. Through its 6 Cl, Cr shares faces with 2 Na, edges with 4 Na, and corners with 2 Na and 6 Ag.", "The magnetic order is undecided, since the lowest states are too close to rank with confidence.", "The gap depends on the order: in r²SCAN+U and on the same k-points, another state, with opposed spins and no net moment, has a gap that is 0.09 eV wider.", "Occupations of the d shells' natural orbitals, out of 1 for each spin, with U = 1 eV on Cr: Cr, majority 0.99 × 2, 0.98, 0.38 × 2 and minority 0.25, 0.24, 0.08 × 3.", "The band gap is indirect, from the zone-boundary point k = (0.5, 0, 0) to the zone-boundary point k = (0.5, 0.5, −0.5). Both edges of the gap belong to the majority spin. The least direct gap within one spin lies at the zone-boundary point k = (0.5, 0.5, −0.5). Here k is in the reciprocal axes of the conventional cell."]}, "run_times": {"relaxation_and_ground_state": ["The learned potential PET-OMat, first guess at the structure, which DFT may not use (20 atoms): 10 s on 4 vCPUs (AMD EPYC).", "r²SCAN+U single point, 5 runs (20 atoms, 24 k-points): from 24 s (light settings) to 28 s (spin-polarised) on 4 vCPUs (Intel Xeon), summing to 2.1 min.", "r²SCAN+U single point, 11 runs (spin-polarised): from 8 s (20 atoms, 24 k-points, light settings) to 80 s (40 atoms, 48 k-points) on 16 vCPUs, summing to 6.2 min.", "r²SCAN+U relaxation (20 atoms, 24 k-points, spin-polarised, 5 steps): 26 s on 16 vCPUs (Intel Xeon).", "r²SCAN+U single point with band energies, 3 runs (20 atoms, 96 k-points, spin-polarised): from 32 s (bands at 31 k-points) to 45 s (bands at 20 k-points) on 16 vCPUs (Intel Xeon), summing to 1.9 min.", "Together these used 2.4 vCPU-hours."]}}